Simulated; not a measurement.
{"formula": "LiRaGaF6", "space_group": "P312", "property": "electric field gradients and quadrupole couplings", "method": {"name": "r²SCAN", "program": "dft", "known_error": "In our tests on 74 crystals, 83 quadrupole couplings of various elements lay typically 10% from the measured ones, and within 25% four times in five, though small ones can be far off."}, "notes": ["The gradients are for atoms at rest. Vzz is the tensor's principal value of largest size. A coupling is the size of eQVzz/h, for the isotope's tabulated quadrupole moment Q (Stone, IAEA, INDC(NDS)-0833, 2021).", "We haven't compared a gradient at Ra with measurement, so the known error doesn't cover it.", "The values leave out spin–orbit coupling.", "The remaining notes are on the crystal's structure and ground state.", "Nearly all the compounds of Ra from which the hull is built are copies of like elements' compounds, so a missing competing phase is likelier than usual.", "The gap of a halide in r²SCAN is typically 25 to 35% too narrow, by our tests.", "With spin–orbit coupling a gap in r²SCAN is usually too narrow, so it needn't be nearer the real one than the gap without."], "structure": {"cell": {"a": 5.251, "c": 5.695}, "sites": [["Li", "1a", 0, 0, 0], ["Ra", "1d", "1/3", "2/3", 0.5], ["Ga", "1e", "2/3", "1/3", 0], ["F", "6l", 0.352, 0.0642, 0.8067]], "relaxed_in": "r²SCAN", "starting_structure": "a guess, made by putting other elements into another crystal's structure, with its cell estimated from like compounds, by learned potentials and a fit to DFT's volumes"}, "values": {"sites": {"Li": {"Vzz_1e21_V_per_m2": 0.0}, "Ra": {"Vzz_1e21_V_per_m2": -22.4, "asymmetry": 0.0}, "Ga": {"Vzz_1e21_V_per_m2": -0.48, "asymmetry": 0.0, "Vzz_axis": "along c", "isotope": "69Ga", "quadrupole_coupling_size_MHz": 1.98, "highest_NQR_line_MHz": 0.991}, "F": {"Vzz_1e21_V_per_m2": 7.81, "asymmetry": 0.06}}}, "ground_state": {"method": "r²SCAN", "program": "dft", "energy_above_hull_meV_per_atom": 23, "magnetic_order": "none"}, "notes_on_the_results": {"notes": ["By Löwdin's projections, Ga's p orbital along the axis of Vzz holds 0.37 electrons, and the two across it 0.37 each on average. These counts move charge from anions to cations, so they compare only between sites with like neighbours, and to about 0.03 electron. In our tests an imbalance of under 0.2 electron followed the gradient poorly.", "At Li, Vzz is under 0.005 in size, and is counted as zero."]}, "run_times": {"this_property": ["r²SCAN single point with electric field gradients (9 atoms, 7×7×7 k-mesh): 23 s on 4 vCPUs (Intel Xeon).", "r²SCAN single point (9 atoms, 7×7×7 k-mesh): 31 s on 4 vCPUs (Intel Xeon).", "Together these used 3.6 vCPU-minutes."]}}